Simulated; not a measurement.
{"formula": "Co2InSnO6", "space_group": "R3", "property": "lattice thermal conductivity", "of": {"temperature_K": 600}, "method": {"name": "the phonons' Boltzmann equation with three-phonon, four-phonon and isotope scattering but none by spins, and wave-like tunnelling between branches, on forces from r²SCAN+U", "program": "The DFT code, phono3py 4.13 and FourPhonon 1.3, with our own scripts for the force constants", "known_error": "In our test of r²SCAN near 300 K on 44 crystals that are bonded in three dimensions, it lay typically 13% above single crystals' measured values and 50% above polycrystals', and one in ten was off by a factor of 2. None of those was a metal or a magnet, or held hydrogen."}, "notes": ["The crystal is taken as perfectly ordered, and any mixing of its elements on one kind of site, as in a solid solution, would usually lower the conductivity, and greatly if their masses differ widely.", "The conductivity is a mean over directions, for the perfect lattice as it is at 0 K, whether or not that survives to this temperature.", "The force constants were fitted to the forces in 142 randomly displaced supercells, with Born charges found by perturbation theory with PBEsol+U, on the crystal as relaxed in that, with a U of 3.32 eV on Co.", "The forces are those of the ferromagnetic state that was calculated, at 0 K. Heat that the spins carry is left out, and so is their scattering of phonons. That scattering would lower the lattice's part, above all where the spins are disordered. In our test at 300 K, MnF₂, MnO and MnTe, and NiO and Fe₂O₃ with a U, came out at 0.7 to 1.4 times their measured conductivities, but Cr₂O₃ at 3.4 times.", "The strongest bonds set the cubic forces' share, which says little of a loosely held atom.", "The carriers' medians are weighted by the heat that each mode carries, and that of the free path needn't be the product of the other two. These medians follow whichever modes still carry the heat, so more scattering can raise them.", "Branches are counted from the lowest at each wavevector.", "The phonons' mesh has 1,089 wavevectors, and a listed mode's share of the heat is that of all its equivalent wavevectors together. The modes nearest Γ also stand for the longer waves that the mesh misses, so their shares, and those of the lowest frequencies, depend on the mesh.", "Tunnelling between branches is in the conductivity, and is left out of the shares of the heat and of the medians.", "An element's sites are numbered in the order in which the structure lists them.", "The heat capacity and the diffusivity too are the vibrations' alone.", "Wavevectors q are in the reciprocal axes of the conventional cell.", "The values leave out spin–orbit coupling.", "The remaining notes are on the crystal's structure and ground state.", "In our tests on oxides, the gap in r²SCAN with a U missed measured ones by 0.5 eV on average, and was about as often too wide as too narrow.", "r²SCAN+U can choose the wrong magnetic order, or give one to a crystal that really has none."], "values": {"conductivity_W_per_m_K": 6.0, "conductivity_by_axis_W_per_m_K": {"a": 6.2, "b": 6.2, "c": 5.7}, "isotopically_pure_conductivity_W_per_m_K": 6.0, "conductivity_in_100_nm_grains_W_per_m_K": 3.9, "conductivity_by_axis_within_one_100_nm_grain_W_per_m_K": {"a": 4.0, "b": 4.0, "c": 3.7}, "frequency_below_which_heat_is_carried_in_100_nm_grains_cm-1": {"50%": 84, "90%": 171}, "percent_of_heat_by_the_lowest_three_branches_in_100_nm_grains": 84, "lattice_thermal_diffusivity_mm2_per_s": 1.7, "isochoric_heat_capacity_MJ_per_m3_K": 3.51, "heat_carriers": {"median_free_path_nm": 37, "median_speed_km_per_s": 3.3, "median_lifetime_ps": 9.6, "percent_of_heat_capacity_that_carries_half_the_heat": 0.46}, "frequency_below_which_heat_is_carried_cm-1": {"50%": 64, "90%": 136}, "percent_of_heat_by_frequency_cm-1": {"0 to 40": 21, "40 to 60": 24, "60 to 80": 17, "80 to 100": 16, "100 to 120": 9, "120 to 140": 4, "140 to 160": 2, "160 to 180": 3, "over 180": 5}, "percent_of_heat_by_branch": {"1": 24, "2": 36, "3": 29, "4": 2, "5": 2, "6": 3, "7 to 30": 5}, "modes_that_carry_the_most_heat": [{"branch": 3, "at": "q = (1/11, 0, 0)", "equivalent_wavevectors": 6, "frequency_cm-1": 46, "speed_km_per_s": 6.8, "lifetime_ps": 30, "percent_of_heat": 8.3}, {"branch": 2, "at": "q = (1/11, 0, 0)", "equivalent_wavevectors": 6, "frequency_cm-1": 24, "speed_km_per_s": 3.5, "lifetime_ps": 84, "percent_of_heat": 6.2}, {"branch": 3, "at": "q = (0, 0, 1/3)", "equivalent_wavevectors": 2, "frequency_cm-1": 48, "speed_km_per_s": 5.9, "lifetime_ps": 42, "percent_of_heat": 3.9}, {"branch": 1, "at": "q = (0, 1/11, 1/3)", "equivalent_wavevectors": 6, "frequency_cm-1": 35, "speed_km_per_s": 3.4, "lifetime_ps": 47, "percent_of_heat": 3.3}, {"branch": 2, "at": "q = (1/11, 0, 1/3)", "equivalent_wavevectors": 6, "frequency_cm-1": 36, "speed_km_per_s": 3.3, "lifetime_ps": 44, "percent_of_heat": 3.0}, {"branch": 3, "at": "q = (1/11, 0, 1/3)", "equivalent_wavevectors": 6, "frequency_cm-1": 65, "speed_km_per_s": 6.1, "lifetime_ps": 11, "percent_of_heat": 2.5}, {"branch": 2, "at": "q = (0, 1/11, 1/3)", "equivalent_wavevectors": 6, "frequency_cm-1": 37, "speed_km_per_s": 3.4, "lifetime_ps": 35, "percent_of_heat": 2.5}, {"branch": 1, "at": "q = (1/11, 0, 0)", "equivalent_wavevectors": 6, "frequency_cm-1": 22, "speed_km_per_s": 3.3, "lifetime_ps": 38, "percent_of_heat": 2.4}], "heat_capacity_weighted_anharmonic_linewidth_percent_of_frequency": 2.8, "cubic_forces_at_classical_thermal_displacements_percent_of_harmonic": 21, "four_phonon_percent_of_heat_carrying_phonons_scattering": 8, "tunnelling_percent_of_conductivity": 6}, "structure": {"cell": {"a": 5.193, "c": 14.027}, "sites": [["Co", "3a", 0, 0, 0], ["Co", "3a", 0, 0, 0.4822], ["In", "3a", 0, 0, 0.2063], ["Sn", "3a", 0, 0, 0.6926], ["O", "9b", 0.0038, 0.2955, 0.0868], ["O", "9b", 0.0077, 0.6273, 0.2619]], "relaxed_in": "r²SCAN+U (U = 2.3 eV on Co)", "starting_structure": "a calculated one from the Alexandria database"}, "ground_state": {"method": "r²SCAN+U", "program": "dft", "energy_above_hull_meV_per_atom": 62, "magnetic_order": "ferromagnetic"}, "notes_on_the_results": {"notes": ["The conductivity would be 8% higher without four-phonon scattering, and unchanged in the relaxation-time approximation.", "Our own correction for the longest sound waves, which phono3py's mesh samples poorly, gives 14% of the conductivity.", "The grains' walls are taken to scatter every phonon. The conductivity in grains includes 0.36 W/(m K) of tunnelling, which was calculated again with the walls' scattering added to the modes' widths. The values by axis within one grain include tunnelling.", "Tunnelling isn't calculated again for the mean values without four-phonon scattering and with one isotope of each element, but is held at 0.35 W/(m K).", "By the fitted force constants, the lowest optical mode at Γ is 150 cm⁻¹, moving the atoms mostly along c, with 44% of its kinetic energy on Co (41% on Co2), 40% on In and 13% on Sn; and the lowest mode of the waves that double the cell, at q = (0, 0, 3/2), is 102 cm⁻¹, moving the atoms mostly perpendicular to c, with 46% of its kinetic energy on Sn, 26% on Co (18% on Co1) and 21% on O (11% on O1). A mode can be low because its atoms are heavy, so these shares needn't show which atom is held most loosely.", "A separate calculation of its harmonic spectrum, by frozen waves, found no imaginary mode at its own wavevectors."]}, "run_times": {"this_property": ["Drawing of randomly displaced supercells: 2 s on 4 vCPUs (AMD EPYC).", "r²SCAN+U single point, 110 runs (spin-polarised): from 14 s (40 atoms, 9 k-points) to 86 s (50 atoms, 6 k-points) on 16 vCPUs, summing to 44 min.", "r²SCAN+U single point, 36 runs (30 atoms, spin-polarised): from 37 s to 4.2 min (both of those: 9 k-points) on 4 vCPUs, summing to 42 min.", "PBEsol+U single point, 5 runs (10 atoms, spin-polarised): from 7 s (4×4×4 k-mesh, light settings) to 38 s (7×7×7 k-mesh) on 4 vCPUs, summing to 1.9 min.", "PBEsol+U search for the lowest filling of the orbitals, 2 runs (10 atoms, spin-polarised, light settings): 8 s (3×3×3 k-mesh) and 21 s (25 k-points) on 4 vCPUs (Intel Xeon).", "PBEsol+U relaxation (10 atoms, 98 k-points, spin-polarised, 8 steps): 49 s on 4 vCPUs (Intel Xeon).", "PBEsol+U single point with band energies, 2 runs (10 atoms, 7×7×7 k-mesh, spin-polarised): 50 s (bands at 25 k-points) and 72 s (bands at 92 k-points) on 4 vCPUs (Intel Xeon).", "PBEsol+U DFPT permittivity and Born charges with their ground state (10 atoms, 162 k-points, 648-point k-mesh for the field's response in a reduced basis, 1,944-point k-mesh for the sum of the electric susceptibility, spin-polarised): 5.0 min on 16 vCPUs (Intel Xeon).", "phono3py and FourPhonon, phonon Boltzmann transport with three-phonon scattering and randomly sampled four-phonon processes, after a fit of force constants to given forces (10 atoms, 1,089 three-phonon q-points): 4.4 min on 16 vCPUs (Intel Xeon).", "Together these used 17 vCPU-hours."]}}